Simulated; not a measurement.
{"formula": "SrMg6In2", "space_group": "P4/mmm", "property": "electric field gradients and quadrupole couplings", "method": {"name": "r²SCAN", "program": "dft", "known_error": "In our tests on 74 crystals, 83 quadrupole couplings of various elements lay typically 10% from the measured ones, and within 25% four times in five, though small ones can be far off."}, "notes": ["The gradients are for atoms at rest. Vzz is the tensor's principal value of largest size. A coupling is the size of eQVzz/h, for the isotope's tabulated quadrupole moment Q (Stone, IAEA, INDC(NDS)-0833, 2021). A site's number counts its element's sites in the structure's order.", "Spin–orbit coupling is left out, which can move the gradients at and beside In. In our tests it moved some heavy elements' by next to nothing, and Bi's in Bi₂Se₃ by over half."], "caution": "Some of these results are doubtful; see the notes after them.", "values": {"sites": {"Sr": {"Vzz_1e21_V_per_m2": 1.89, "asymmetry": 0.0, "isotope": "87Sr", "quadrupole_coupling_size_MHz": 13.9, "highest_NQR_line_MHz": 2.32}, "Mg1": {"Vzz_1e21_V_per_m2": -0.35, "asymmetry": 0.0, "isotope": "25Mg", "quadrupole_coupling_size_MHz": 1.68, "highest_NQR_line_MHz": 0.505}, "Mg2": {"Vzz_1e21_V_per_m2": 0.27, "asymmetry": 0.0, "isotope": "25Mg", "quadrupole_coupling_size_MHz": 1.28, "highest_NQR_line_MHz": 0.384}, "Mg3": {"Vzz_1e21_V_per_m2": -0.73, "asymmetry": 0.82, "isotope": "25Mg", "quadrupole_coupling_size_MHz": 3.51, "highest_NQR_line_MHz": 0.956}, "In": {"Vzz_1e21_V_per_m2": 4.98, "asymmetry": 0.0, "Vzz_axis": "along c (towards a neighbouring In)", "isotope": "115In", "quadrupole_coupling_size_MHz": 92.9, "highest_NQR_line_MHz": 15.5}}}, "structure": {"cell": {"a": 4.725, "c": 10.398}, "sites": [["Sr", "1a", 0, 0, 0], ["Mg", "1b", 0, 0, 0.5], ["Mg", "1d", 0.5, 0.5, 0.5], ["Mg", "4i", 0, 0.5, 0.2986], ["In", "2h", 0.5, 0.5, 0.1367]], "relaxed_in": "r²SCAN", "starting_structure": "a calculated one from the Alexandria database"}, "ground_state": {"method": "r²SCAN", "program": "dft", "energy_above_hull_meV_per_atom": 14, "magnetic_order": "none"}, "notes_on_the_results": {"notes": ["By Löwdin's projections, In's p orbital along the axis of Vzz holds 0.97 electrons, and the two across it 1.09 each on average. These counts move charge from anions to cations, so they compare only between sites with like neighbours, and to about 0.03 electron. In our tests an imbalance of under 0.2 electron followed the gradient poorly.", "At Sr, Mg1, Mg2 and Mg3, a coarser mesh of k-points may change the gradient by up to a quarter, or by 0.04 × 10²¹ V/m² where it is small.", "Where the asymmetry is near 1, Vzz's sign and axis say little."]}, "run_times": {"this_property": ["r²SCAN single point with electric field gradients (9 atoms, 1,690 k-points): 12 s on 16 vCPUs (AMD EPYC).", "r²SCAN single point with electric field gradients (9 atoms, 784 k-points): 19 s on 4 vCPUs (AMD EPYC).", "r²SCAN single point (9 atoms, 384 k-points): 23 s on 4 vCPUs (AMD EPYC).", "Together these used 6.0 vCPU-minutes."]}}